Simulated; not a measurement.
{"formula": "ZrNiAl", "space_group": "P-62m", "property": "barrier to an atom's migration", "of": {"atom": "Al", "mechanism": "vacancy", "path": "the easiest"}, "method": {"name": "a search for hops in the learned potential PET-MAD, which gave no path to be calculated in r²SCAN", "program": "UPET 0.3.1 and ASE 3.30", "known_error": "For vacancies in eight pure metals in our tests, plain r²SCAN missed measured barriers by 0.12 eV on average."}, "notes": ["Within one search, any second potential only recalculates the energies, with no atom moved, and its figures aren't given here."], "values": {"barrier_eV": null}, "structure": {"cell": {"a": 6.882, "c": 3.475}, "sites": [["Zr", "3f", 0.4093, 0, 0], ["Ni", "1a", 0, 0, 0], ["Ni", "2d", "1/3", "2/3", 0.5], ["Al", "3g", 0.7521, 0, 0.5]], "relaxed_in": "r²SCAN", "starting_structure": "a calculated one from the Materials Project"}, "ground_state": {"method": "r²SCAN", "program": "dft", "energy_above_hull_meV_per_atom": 0, "magnetic_order": "none"}, "notes_on_the_results": {"notes": ["No barrier is given, since in the learned potential PET-MAD an atom of Ni leaves its own site and fills the vacancy, which is then no longer one of Al.", "The search ran in the learned potential PET-MAD, in a supercell of 54 atoms that repeats every 9.8 Å, with the crystal's lattice held. The vacancy and its saddles were then relaxed again in a cell of 324 atoms (15.5 Å), whose energies are given.", "The vacancy can rest in several forms. The lowest turned up only along one of the paths, and is on a single site (1 atom of Ni has moved 2.2 Å). Another, which is 0.61 eV higher, is on a single site.", "Energies are counted from the vacancy's lowest form. The lowest hops are one of 2.95 Å along ⟨1 −1 0⟩, with its saddle at 2.66 eV; one of 3.48 Å along c, at 3.51 eV; one of 4.56 Å, at 4.87 eV. Of 5 candidate hops, 3 were followed to a saddle.", "As the potential relaxes them, without DFT, the hops that it followed to a saddle cross the crystal along c at 3.51 eV, which fails a check and may be far off. That figure doesn't count as a value. Every barrier, place, length and energy here, but the perfect crystal's, comes from structures that the learned potential relaxed and DFT didn't."]}, "run_times": {"this_property": ["The learned potential PET-MAD, relaxations and nudged elastic bands for a vacancy's hops, then single points of the smaller cell in PET-OMat (53 atoms, at least 3 paths, minima and saddles relaxed again with 323 atoms): 13 min on 16 vCPUs (AMD EPYC)."]}}